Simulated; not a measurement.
{"formula": "Zr2AuGe2", "space_group": "P4/mbm", "property": "Bader charges", "method": {"name": "r²SCAN, with Bader's analysis of the density", "program": "our DFT code", "known_error": "In our tests on over 100 crystals, our DFT code's and VASP's mean charges of an element differed by 0.01 e in the median, and by about 0.3 e at most, in perchlorates, where our DFT code's match a calculation with all the electrons."}, "notes": ["A Bader charge is not an oxidation state: in a salt it's usually smaller, and in an alloy it also counts how the atoms share the space.", "Our own script averages the atoms' charges, and gives any maximum of the density on a bond between two like atoms of a non-metal or metalloid to those atoms.", "Electrons between the atoms, as in an electride, count as an atom's unless the density has a maximum there.", "The values leave out spin–orbit coupling."], "values": {"mean_charges_e": {"Zr": 1.48, "Au": -1.05, "Ge": -0.96}, "mean_basin_volumes_Å3": {"Zr": 15.0, "Au": 23.6, "Ge": 19.2}}, "structure": {"cell": {"a": 6.861, "c": 3.91}, "sites": [["Zr", "4g", 0.1783, 0.6783, 0], ["Au", "2b", 0, 0, 0.5], ["Ge", "4h", 0.3733, 0.8733, 0.5]], "relaxed_in": "r²SCAN", "starting_structure": "a calculated one from the Alexandria database"}, "ground_state": {"method": "r²SCAN", "program": "our DFT code", "energy_above_hull_meV_per_atom": 74, "magnetic_order": "none"}, "run_times": {"this_property": ["Our DFT code, r²SCAN single point with Bader charges (10 atoms, 450 k-points): 27 s on 4 vCPUs (AMD EPYC)."]}}